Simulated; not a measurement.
{"formula": "SrTiO3", "space_group": "Pm-3m", "property": "the optical frequencies, with the atoms that move in each", "method": {"name": "lattice dynamics at Γ, starting from the crystal as relaxed in SCAN", "program": "VASP 6.6.1", "run_in": "SCAN", "as_run": ["VASP calculated the vibrations at Γ from displacements in SCAN, for the relaxed crystal."], "in_general": "The harmonic frequencies at the zone centre of the primitive cell are calculated in the ground state's own method and magnetic order, for a metal or an insulator. They leave out the longitudinal shift, anharmonicity and the rest of the zone, so they can't show that a crystal is stable. Against 15 or more crystals' measurements, r²SCAN's and HSE06's highest frequency was typically 2 or 3% off, more if soft. Our DFT code gives the force constants, or VASP the forces on displaced atoms, from which our own scripts take them. The scripts impose the crystal's symmetry and the acoustic sum rule, and find the modes."}, "notes": ["VASP calculated the vibrations at Γ from displacements in SCAN, for the relaxed crystal."], "values": {"lowest_optical_vibration_at_Γ_in_cm⁻¹": 77, "highest_vibration_at_Γ_without_the_longitudinal_shift_in_cm⁻¹": 547}, "structure": {"cell": {"a": 3.897}, "sites": [["Sr", "1a", 0, 0, 0], ["Ti", "1b", 0.5, 0.5, 0.5], ["O", "3c", 0, 0.5, 0.5]], "relaxed_in": "SCAN", "starting_structure": "a measured one from the Crystallography Open Database"}, "notes_on_the_results": {"notes": ["Optical vibrations at Γ in cm⁻¹, each with the element that has the largest share of its kinetic energy: 77 (×3, 72% O), 172 (×3, 57% Ti), 249 (×3, 100% O), 547 (×3, 100% O). In a polar crystal these are the transverse frequencies.", "Each element's frequency in cm⁻¹, if one of its atoms moved in every primitive cell, all in step, with the other atoms held, as a root mean square over sites and directions: Sr 115, Ti 134 and O 349. That leaves out the forces between an atom and its own copies, the nearest 3.9 Å away, so an atom that moved alone could be far faster. The root mean square of all the frequencies at Γ, with the three acoustic ones as zero, is 282 cm⁻¹."]}, "run_times": {"this_calculation": ["VASP, SCAN forces in one displaced cell for Γ phonons, 8 runs (5 atoms, 256 k-points): 27 to 48 s each on 16 vCPUs, summing to 5.2 min."]}}